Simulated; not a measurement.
{"formula": "Tl3Ca2OsO6", "space_group": "C2/m", "property": "effective masses", "method": {"name": "r²SCAN without spin–orbit coupling or phonons, as the bare bands' conductivity masses, averaged over each edge's carriers at 300 K", "program": "The DFT code and BoltzTraP2 26.3.1", "known_error": "We have no test on magnets, whose masses depend strongly on the functional."}, "notes": ["A carrier's mass is the harmonic mean over directions.", "The distance to the next band is the least at one k-point, among the states within 0.1 eV of the edge.", "Spin–orbit coupling on its heavy atoms can change the masses markedly.", "The moments are held in their order, which a real crystal may have lost at 300 K. Another order, even of nearly the same energy, can halve or double a heavy mass.", "The remaining notes are on the crystal's structure and ground state.", "The ground state's two gaps alone don't show whether spin–orbit coupling has inverted the bands.", "The magnetic orders were compared without spin–orbit coupling, which is strong on Os, and can change which is lowest.", "r²SCAN can choose the wrong magnetic order, or give one to a crystal that really has none."], "caution": "Some of these results are doubtful; see the notes after them.", "structure": {"cell": {"a": 5.84, "b": 10.112, "c": 6.594, "beta": 105.86}, "sites": [["Tl", "2a", 0, 0, 0], ["Tl", "4g", 0, 0.3329, 0], ["Ca", "4h", 0, 0.1673, 0.5], ["Os", "2d", 0, 0.5, 0.5], ["O", "4i", 0.2767, 0, 0.6856], ["O", "8j", 0.199, 0.3583, 0.6686]], "relaxed_in": "r²SCAN", "starting_structure": "a calculated one from the Alexandria database"}, "values": {"electron_mass_mₑ": 0.4, "electron_masses_by_direction_mₑ": {"along a": 0.16, "along b": 0.9, "normal to the ab plane": 3.4}, "electron_density_of_states_mass_mₑ": 0.75, "effective_density_of_conduction_states_at_300_K_per_cm3": 1.6e+19, "distance_to_the_next_conduction_band_of_its_spin_eV": 0.87, "hole_mass_mₑ": 2.5, "hole_masses_by_direction_mₑ": {"at 2° from [101]": 1.1, "at 9° from [10−1]": 5.9, "along b": 10}, "hole_density_of_states_mass_mₑ": 5.5, "effective_density_of_valence_states_at_300_K_per_cm3": 3.3e+20, "distance_to_the_next_valence_band_of_its_spin_eV": 0.0}, "ground_state": {"method": "r²SCAN", "program": "dft", "energy_above_hull_meV_per_atom": 68, "magnetic_order": "antiferromagnetic"}, "notes_on_the_results": {"notes": ["The gap of these bands, 0.34 eV, is well under HSE06's, 1.05, but HSE06 can overstate the gaps of such compounds, so either may be the nearer.", "The real crystal may be a metal, without these band edges.", "The magnetic cell is twice as large as the crystal's primitive cell. That folds the bands, so the next band can be the same one, brought from another wavevector.", "The remaining notes are on the crystal's structure and ground state.", "Without a U, the gap in r²SCAN of a compound with moments on an open d shell can be several times too narrow."]}, "run_times": {"this_property": ["r²SCAN single point with band energies, 6 runs (24 atoms, 240 k-points, spin-polarised): from 60 s (bands at 44 k-points) to 2.7 min (bands at 320 k-points) on 16 vCPUs (Intel Xeon), summing to 9.7 min.", "BoltzTraP2, band interpolation and Boltzmann transport (24 atoms, 10 bands, 801 irreducible k-points): 27 s on 4 vCPUs (AMD EPYC).", "Together these used 2.6 vCPU-hours."]}}